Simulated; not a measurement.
{"formula": "Au2Al", "space_group": "Pnma", "property": "plasma frequency and Fermi velocity", "method": {"name": "r²SCAN", "program": "The DFT code and BoltzTraP2 26.3.1", "known_error": "In our tests on 28 metals, its plasma frequencies missed the measured ones by 13% in the median and were mostly too high, most of all in the magnets Fe and FeSn, at 1.7 and 2.6 times the measured."}, "notes": ["BoltzTraP2 interpolated the bands from 470 irreducible k-points. The sums over the Fermi surface are at 300 K, without spin–orbit coupling. The plasma frequency is Drude's, unscreened. All electrons are taken to have one mean free path λ, which isn't calculated. Correlations that make electrons heavier are left out.", "The remaining notes are on the crystal's structure and ground state.", "A crystal with this formula and space group has been made, but this one began from another, predicted structure, and needn't have the same arrangement of atoms."], "caution": "The crystal's structure or ground state is in some doubt; see the notes after the results.", "structure": {"cell": {"a": 5.571, "b": 4.433, "c": 8.081}, "sites": [["Au", "4c", 0.0153, 0.25, 0.2026], ["Au", "4c", 0.1722, 0.25, 0.5706], ["Al", "4c", 0.2027, 0.25, 0.8984]], "relaxed_in": "r²SCAN", "starting_structure": "a calculated one from the Alexandria database"}, "values": {"plasma_frequency_eV": 6.65, "rms_fermi_velocity_1e5_m_per_s": 11.4, "resistivity_times_mean_free_path_1e-16_ohm_m2": 13.5, "lowest_plasma_frequency_eV": 5.65, "highest_plasma_frequency_eV": 7.33, "resistivity_times_mean_free_path_along_best_axis_1e-16_ohm_m2": 11.2, "resistivity_times_mean_free_path_along_worst_axis_1e-16_ohm_m2": 18.4}, "ground_state": {"method": "r²SCAN", "program": "dft", "energy_above_hull_meV_per_atom": 54, "magnetic_order": "none"}, "notes_on_the_results": {"notes": ["The plasma frequency is 7.33 eV along b, 6.86 along c and 5.65 along a, with a root mean square of 6.65. On their own k-mesh, these sums have 0.22 states per eV and atom at the Fermi level.", "The resistivity times λ is 11.2 × 10⁻¹⁶ Ω m² along b, 12.8 along c and 18.4 along a, with a harmonic mean of 13.5.", "The remaining notes are on the crystal's structure and ground state.", "Another structure of this formula, one built by analogy in space group Cmc2_1, lies 51 meV per atom below the crystal.", "Another structure of this formula, one from the Materials Project in space group Pnnm, lies 45 meV per atom below the crystal."]}, "run_times": {"this_property": ["r²SCAN single point with band energies, 5 runs (12 atoms, 224 k-points): from 9 s (bands at 80 k-points) to 29 s (bands at 320 k-points) on 16 vCPUs (Intel Xeon), summing to 91 s.", "BoltzTraP2, band interpolation and Boltzmann transport, 3 runs (12 atoms, 6 bands): from 11 s (80 irreducible k-points) to 12 s (470 irreducible k-points) on 4 vCPUs (Intel Xeon), summing to 34 s.", "Together these used 27 vCPU-minutes."]}}